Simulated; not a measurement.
{"material": "amorphous Nb₁O₁.₅₂N₀.₆₅ on monolayer MoTe₂", "family": "amorphous insulators on monolayer channels", "design": {"channel": "MoTe2", "host": "Nb", "guest": null, "share": 0.5, "nitrogen": 0.3}, "what": "one periodic stack of amorphous Nb₁O₁.₅₂N₀.₆₅ and monolayer MoTe₂, with two interfaces", "formula": "Mo12Nb44H8N30O69Te24", "method": "A stack is periodic, with one perfect trigonal prismatic sheet of 12 formula units between the two faces of a film of the insulator. The film was melted and quenched alone by the learned potential PET-MAD, with every mass set to 25 u, and four hydrogens on each face, which extra anions balance (two H₂O in an oxide). Restraints kept it within 21 Å, the anions apart, and each hydrogen on an anion near its face. That potential, with D3's dispersion, laid the sheet on the film and set the stack's height. Then r²SCAN+rVV10 relaxed its atoms for up to about eight steps at Γ, and r²SCAN at one other k-point lined up the sheet and the film's middle by the potentials at their atoms. The insulator's edges are medians over 6 cells of the glass alone, which PET-MAD quenched and r²SCAN relaxed. They are from PBE0 with 1/ε∞ of exact exchange, in one snapshot of PET-MAD's zero-point and 300 K vibrations. The sheet is cut from the 2H crystal, as r²SCAN+rVV10 relaxes that. Its edges are the free sheet's in HSE06, each moved as spin–orbit coupling moves r²SCAN's. The code is our DFT code, but for the crystal, the spin–orbit shifts and the glass's ε∞, which are VASP's.", "check_against_measurements": {"summary": "This method failed its check, against 20 barriers for holes by photoemission on MoS₂ and WS₂ of one or more layers. A change of insulator was 1.31 eV off (root mean square), where 0.5 was allowed and predicting no change gives 1.28. The values were 1.0 eV off, and the worst, one each of TiO₂ and ZnO, 2.5 eV. Three changes of channel on silica were 0.95 eV off, against 0.57. Six conduction edges by internal photoemission were from 0.4 eV too low to 1.4 eV too high. These figures are from before hydrogen was tethered to the anions in the melt. The channel's gap, which the barrier for electrons subtracts, is unchecked, as are the density, the permittivity and the bonds.", "properties": {}}, "caveats": ["The barriers rest on the dipoles of the film's faces, which the potential and the assumed amount of hydrogen set, and the standard errors leave that out. The potential feels no long-range field, and nothing keeps a film unpolarised. So a stack's barriers are for the film's middle, between faces whose own can differ by 2 eV. An insulator that is grown on a sheet may meet it quite differently, and its screening of the sheet's gap isn't included.", "A stack has a gap if r²SCAN gives it over 0.3 eV at its one k-point. The others are averaged in, and the mean is unsound if they are the majority.", "By our own rule, a cell is partly crystallised if its cations' strongest Bragg peak is over half a perfect crystal's. Glassy ones have 0.15 to 0.4 of it, and some lie between.", "The hybrid's gaps of these glasses can miss those of real films by about 2 eV either way. Silica's is 9.9 eV against a measured 8.9 (Afanas'ev and Stesmans, 2000).", "The quick quench leaves defects in some films, such as molecules of water, or silicon with under four anions."], "this_stack": {"electron_barrier_ev": -0.344, "hole_barrier_ev": 2.575, "r2scan_gap_at_one_k_point_ev": 0.518}, "mean_of_all_stacks": {"electron_barrier_ev": -0.351, "hole_barrier_ev": 2.582, "percent_with_a_gap": 81.25}, "partly_crystallised": false, "strongest_bragg_peak_of_the_cations": 0.196, "closest_pair_across_without_hydrogen": {"atoms": "Te–N", "angstrom": 2.95}, "hydrogens_on_no_anion": 0, "oxygens_with_two_or_more_hydrogens": 0, "quench_ps": 14.4, "structure_from_learned_potential": {"lattice_angstrom": [[12.271, 0.0, 0.0], [-6.135, 10.627, 0.0], [0.0, 0.0, 25.992]], "sites_fractional": [["Mo", 0.1472, 0.6603, 0.0638], ["Te", 0.8116, 0.3262, 0.9933], ["Te", 0.8147, 0.3269, 0.1324], ["Mo", 0.3137, 0.993, 0.063], ["Te", 0.9789, 0.6577, 0.9952], ["Te", 0.9789, 0.6597, 0.1324], ["Mo", 0.147, 0.1609, 0.0614], ["Te", 0.812, 0.8251, 0.9931], ["Te", 0.8126, 0.8261, 0.1317], ["Mo", 0.3135, 0.4935, 0.0629], ["Te", 0.9796, 0.1603, 0.9928], ["Te", 0.982, 0.1636, 0.13], ["Mo", 0.4811, 0.8272, 0.0637], ["Te", 0.1477, 0.4949, 0.9934], ["Te", 0.1462, 0.4924, 0.132], ["Mo", 0.4793, 0.326, 0.0637], ["Te", 0.1466, 0.992, 0.9932], ["Te", 0.1441, 0.9927, 0.1298], ["Mo", 0.6462, 0.6595, 0.063], ["Te", 0.3151, 0.3277, 0.9934], ["Te", 0.3114, 0.3253, 0.1321], ["Mo", 0.814, 0.9933, 0.0625], ["Te", 0.4804, 0.6605, 0.9939], ["Te", 0.4799, 0.6594, 0.1322], ["Mo", 0.6475, 0.1602, 0.0636], ["Te", 0.3141, 0.8264, 0.9944], ["Te", 0.3141, 0.8271, 0.1329], ["Mo", 0.812, 0.4916, 0.0634], ["Te", 0.4808, 0.16, 0.9945], ["Te", 0.4798, 0.1592, 0.1329], ["Mo", 0.978, 0.8251, 0.0622], ["Te", 0.6446, 0.4914, 0.9945], ["Te", 0.6463, 0.4932, 0.1323], ["Mo", 0.98, 0.3285, 0.0617], ["Te", 0.6468, 0.9935, 0.994], ["Te", 0.6493, 0.9939, 0.133], ["N", 0.1325, 0.5336, 0.4105], ["O", 0.2575, 0.2762, 0.6954], ["O", 0.4554, 0.8297, 0.4773], ["Nb", 0.1869, 0.7795, 0.5746], ["O", 0.1799, 0.0965, 0.2416], ["O", 0.4504, 0.5128, 0.7038], ["N", 0.5515, 0.9068, 0.6658], ["Nb", 0.9914, 0.3911, 0.3044], ["O", 0.349, 0.1783, 0.4364], ["N", 0.8972, 0.1245, 0.5269], ["Nb", 0.6945, 0.3846, 0.377], ["N", 0.5305, 0.7423, 0.7458], ["N", 0.1293, 0.4186, 0.5475], ["Nb", 0.9135, 0.1201, 0.6022], ["N", 0.0899, 0.708, 0.8712], ["O", 0.7192, 0.0625, 0.4304], ["Nb", 0.524, 0.7791, 0.6017], ["Nb", 0.0491, 0.6971, 0.8047], ["Nb", 0.4941, 0.3071, 0.7727], ["O", 0.3659, 0.1262, 0.7736], ["Nb", 0.4817, 0.7027, 0.4641], ["O", 0.9857, 0.6299, 0.7244], ["O", 0.1295, 0.0152, 0.668], ["O", 0.2253, 0.35, 0.3939], ["N", 0.1764, 0.7414, 0.6458], ["O", 0.6004, 0.2113, 0.3466], ["N", 0.8734, 0.2645, 0.6111], ["Nb", 0.0819, 0.705, 0.2918], ["N", 0.9941, 0.0272, 0.32], ["O", 0.1424, 0.8742, 0.4184], ["Nb", 0.488, 0.9743, 0.5324], ["O", 0.6059, 0.9262, 0.5552], ["O", 0.8903, 0.25, 0.2621], ["O", 0.6353, 0.6978, 0.3229], ["O", 0.4598, 0.6505, 0.5404], ["Nb", 0.4023, 0.3762, 0.6525], ["Nb", 0.785, 0.6784, 0.323], ["O", 0.0002, 0.4923, 0.6429], ["O", 0.7373, 0.0162, 0.7465], ["O", 0.5978, 0.3287, 0.8315], ["O", 0.1827, 0.4954, 0.7082], ["N", 0.7812, 0.423, 0.5794], ["N", 0.0832, 0.8615, 0.5782], ["O", 0.3189, 0.3434, 0.5043], ["O", 0.1021, 0.575, 0.7823], ["Nb", 0.8473, 0.1909, 0.7594], ["O", 0.8172, 0.3084, 0.7211], ["Nb", 0.5515, 0.5922, 0.7768], ["O", 0.7143, 0.716, 0.7345], ["Nb", 0.0277, 0.9218, 0.5253], ["O", 0.8451, 0.7175, 0.6149], ["O", 0.7259, 0.9618, 0.3134], ["O", 0.0076, 0.2212, 0.7376], ["N", 0.8898, 0.4069, 0.3565], ["N", 0.7149, 0.293, 0.4352], ["Nb", 0.2576, 0.5142, 0.3823], ["O", 0.4463, 0.08, 0.5756], ["Nb", 0.8122, 0.6268, 0.7288], ["O", 0.9716, 0.2888, 0.4371], ["Nb", 0.5724, 0.8098, 0.3338], ["Nb", 0.2944, 0.0024, 0.453], ["O", 0.8629, 0.7782, 0.2673], ["Nb", 0.5988, 0.1061, 0.4098], ["Nb", 0.4076, 0.1954, 0.3552], ["O", 0.7229, 0.5062, 0.3155], ["O", 0.8092, 0.5256, 0.8971], ["N", 0.481, 0.0562, 0.4629], ["Nb", 0.7059, 0.5144, 0.838], ["Nb", 0.0987, 0.1698, 0.3734], ["Nb", 0.9629, 0.438, 0.427], ["N", 0.8939, 0.998, 0.6645], ["O", 0.4116, 0.383, 0.7932], ["O", 0.2857, 0.8938, 0.5081], ["N", 0.3512, 0.0032, 0.681], ["O", 0.3662, 0.5588, 0.7927], ["N", 0.6449, 0.4925, 0.7602], ["O", 0.9849, 0.6087, 0.4461], ["O", 0.3667, 0.2298, 0.6122], ["N", 0.8675, 0.6343, 0.8021], ["O", 0.428, 0.2245, 0.2794], ["Nb", 0.1088, 0.6017, 0.6956], ["O", 0.7776, 0.5055, 0.6718], ["Nb", 0.3858, 0.9103, 0.324], ["O", 0.003, 0.2356, 0.3372], ["N", 0.0092, 0.0766, 0.4293], ["Nb", 0.9614, 0.8894, 0.6436], ["N", 0.1031, 0.8397, 0.2475], ["Nb", 0.9806, 0.7378, 0.4141], ["O", 0.6278, 0.2096, 0.6482], ["O", 0.3347, 0.4374, 0.6035], ["N", 0.9632, 0.6944, 0.3416], ["O", 0.2411, 0.1586, 0.3477], ["O", 0.8999, 0.3993, 0.5032], ["Nb", 0.889, 0.1206, 0.4587], ["Nb", 0.0831, 0.1554, 0.6925], ["N", 0.3711, 0.0217, 0.3741], ["O", 0.7193, 0.6077, 0.5282], ["O", 0.5365, 0.5399, 0.4543], ["O", 0.1574, 0.8633, 0.7745], ["N", 0.2347, 0.7614, 0.3273], ["O", 0.5304, 0.9334, 0.3687], ["N", 0.3803, 0.6678, 0.6432], ["Nb", 0.6611, 0.862, 0.7054], ["O", 0.5719, 0.4829, 0.6187], ["O", 0.119, 0.074, 0.7581], ["N", 0.9139, 0.0205, 0.2285], ["O", 0.1807, 0.036, 0.4962], ["O", 0.3182, 0.547, 0.4644], ["O", 0.7493, 0.5364, 0.4233], ["Nb", 0.8832, 0.0876, 0.2872], ["Nb", 0.3599, 0.6089, 0.711], ["Nb", 0.2988, 0.4688, 0.5355], ["O", 0.2963, 0.7372, 0.7253], ["N", 0.0747, 0.2142, 0.6237], ["O", 0.4656, 0.797, 0.2854], ["O", 0.6558, 0.1525, 0.5339], ["O", 0.9365, 0.9627, 0.5711], ["Nb", 0.7948, 0.3386, 0.6496], ["Nb", 0.9937, 0.4329, 0.5676], ["O", 0.4896, 0.2922, 0.6959], ["Nb", 0.371, 0.8526, 0.6661], ["Nb", 0.4507, 0.1497, 0.6397], ["N", 0.6182, 0.6032, 0.8444], ["O", 0.0804, 0.6166, 0.5523], ["Nb", 0.2189, 0.0117, 0.738], ["Nb", 0.0178, 0.9604, 0.2582], ["O", 0.4042, 0.9925, 0.2597], ["O", 0.0211, 0.5353, 0.2642], ["Nb", 0.7168, 0.6539, 0.4611], ["O", 0.6538, 0.7761, 0.6367], ["Nb", 0.7046, 0.3111, 0.5147], ["Nb", 0.7356, 0.5502, 0.5985], ["N", 0.522, 0.3551, 0.3876], ["O", 0.6617, 0.7784, 0.4571], ["O", 0.8509, 0.2217, 0.824], ["O", 0.9343, 0.801, 0.7047], ["O", 0.1771, 0.4732, 0.3163], ["N", 0.5602, 0.3356, 0.5082], ["O", 0.4393, 0.6757, 0.3855], ["Nb", 0.4573, 0.3522, 0.4634], ["N", 0.3755, 0.8429, 0.5865], ["O", 0.8253, 0.7554, 0.3921], ["O", 0.9163, 0.788, 0.4788], ["H", 0.4198, 0.0787, 0.2576], ["H", 0.2667, 0.1498, 0.2524], ["H", 0.5092, 0.2844, 0.2657], ["H", 0.1917, 0.8912, 0.2326], ["H", 0.1693, 0.5705, 0.7998], ["H", 0.1268, 0.7181, 0.9068], ["H", 0.9002, 0.5673, 0.8933], ["H", 0.3173, 0.4703, 0.8013]]}, "structure_after_r2scan": {"lattice_angstrom": [[12.271, 0.0, 0.0], [-6.135, 10.627, 0.0], [0.0, 0.0, 25.992]], "sites_fractional": [["Mo", 0.0934, 0.6464, 0.0684], ["Te", 0.7533, 0.3126, 0.9961], ["Te", 0.7557, 0.3118, 0.137], ["Mo", 0.2537, 0.975, 0.068], ["Te", 0.9235, 0.6455, 0.0013], ["Te", 0.921, 0.6433, 0.1363], ["Mo", 0.0908, 0.1474, 0.0668], ["Te", 0.7549, 0.8106, 0.9967], ["Te", 0.7527, 0.8117, 0.1373], ["Mo", 0.2529, 0.4758, 0.0668], ["Te", 0.922, 0.1466, 0.9979], ["Te", 0.9209, 0.1497, 0.133], ["Mo", 0.4239, 0.8144, 0.0672], ["Te", 0.0902, 0.4817, 0.9969], ["Te", 0.0881, 0.4771, 0.1368], ["Mo", 0.4203, 0.3139, 0.0673], ["Te", 0.0876, 0.977, 0.9985], ["Te", 0.0849, 0.9767, 0.1345], ["Mo", 0.5911, 0.6453, 0.0671], ["Te", 0.2553, 0.3121, 0.9969], ["Te", 0.254, 0.3122, 0.1372], ["Mo", 0.7534, 0.9759, 0.0664], ["Te", 0.4226, 0.6452, 0.9986], ["Te", 0.4219, 0.6442, 0.1354], ["Mo", 0.5923, 0.1458, 0.0669], ["Te", 0.2572, 0.8127, 0.9984], ["Te", 0.2587, 0.8111, 0.1375], ["Mo", 0.7518, 0.4744, 0.0674], ["Te", 0.4212, 0.1445, 0.9993], ["Te", 0.4233, 0.1459, 0.1353], ["Mo", 0.9179, 0.8117, 0.0678], ["Te", 0.5879, 0.4776, 0.9977], ["Te", 0.5877, 0.478, 0.1369], ["Mo", 0.9208, 0.3173, 0.0654], ["Te", 0.5894, 0.9789, 0.9971], ["Te", 0.591, 0.9793, 0.1368], ["N", 0.1248, 0.4909, 0.3904], ["O", 0.2655, 0.2753, 0.6921], ["O", 0.4784, 0.8388, 0.4763], ["Nb", 0.1988, 0.7823, 0.5734], ["O", 0.2064, 0.1096, 0.2438], ["O", 0.4537, 0.5114, 0.7003], ["N", 0.5588, 0.9047, 0.6669], ["Nb", 0.0365, 0.412, 0.3133], ["O", 0.3641, 0.1821, 0.4347], ["N", 0.9059, 0.1218, 0.5252], ["Nb", 0.7188, 0.3898, 0.3738], ["N", 0.5264, 0.7367, 0.7458], ["N", 0.138, 0.4241, 0.5429], ["Nb", 0.9231, 0.122, 0.6004], ["N", 0.0855, 0.7093, 0.8713], ["O", 0.7336, 0.065, 0.4295], ["Nb", 0.5289, 0.7736, 0.6004], ["Nb", 0.0528, 0.6981, 0.8044], ["Nb", 0.4999, 0.3074, 0.7714], ["O", 0.3751, 0.1263, 0.7731], ["Nb", 0.4986, 0.7088, 0.4607], ["O", 0.9911, 0.6323, 0.7225], ["O", 0.14, 0.0146, 0.666], ["O", 0.2651, 0.3533, 0.3934], ["N", 0.1841, 0.7441, 0.6443], ["O", 0.6229, 0.2177, 0.3462], ["N", 0.8857, 0.2705, 0.6091], ["Nb", 0.1062, 0.7185, 0.292], ["N", 0.0184, 0.0313, 0.3219], ["O", 0.1617, 0.8842, 0.4169], ["Nb", 0.5059, 0.9795, 0.5339], ["O", 0.6201, 0.9288, 0.5584], ["O", 0.935, 0.2718, 0.2708], ["O", 0.6595, 0.7099, 0.3227], ["O", 0.471, 0.6533, 0.5373], ["Nb", 0.406, 0.375, 0.6488], ["Nb", 0.8102, 0.6916, 0.3216], ["O", 0.0058, 0.4973, 0.6409], ["O", 0.7464, 0.0058, 0.747], ["O", 0.5996, 0.3313, 0.8316], ["O", 0.1846, 0.4952, 0.7053], ["N", 0.787, 0.4226, 0.5772], ["N", 0.0952, 0.8659, 0.5759], ["O", 0.3302, 0.3505, 0.5006], ["O", 0.1081, 0.5786, 0.782], ["Nb", 0.855, 0.1823, 0.7579], ["O", 0.827, 0.3027, 0.72], ["Nb", 0.5506, 0.5866, 0.7746], ["O", 0.7157, 0.7151, 0.7335], ["Nb", 0.044, 0.9302, 0.5227], ["O", 0.8548, 0.7166, 0.6141], ["O", 0.751, 0.9749, 0.3168], ["O", 0.0152, 0.2152, 0.7351], ["N", 0.8955, 0.4108, 0.3558], ["N", 0.7358, 0.2979, 0.4346], ["Nb", 0.2833, 0.5086, 0.3772], ["O", 0.4591, 0.0801, 0.5764], ["Nb", 0.8163, 0.6269, 0.7273], ["O", 0.9795, 0.2901, 0.4414], ["Nb", 0.5986, 0.8222, 0.3331], ["Nb", 0.3135, 0.0084, 0.4532], ["O", 0.8876, 0.7902, 0.2658], ["Nb", 0.6113, 0.1081, 0.4097], ["Nb", 0.4301, 0.2016, 0.3527], ["O", 0.7424, 0.5173, 0.3172], ["O", 0.8111, 0.5372, 0.8954], ["N", 0.5018, 0.0693, 0.4656], ["Nb", 0.7085, 0.5141, 0.8368], ["Nb", 0.1211, 0.1659, 0.3756], ["Nb", 0.9665, 0.4347, 0.4255], ["N", 0.9082, 0.0009, 0.6617], ["O", 0.414, 0.3804, 0.7907], ["O", 0.301, 0.8953, 0.5065], ["N", 0.3617, 0.0048, 0.6804], ["O", 0.3626, 0.5496, 0.789], ["N", 0.6493, 0.4903, 0.7571], ["O", 0.027, 0.6166, 0.4405], ["O", 0.3762, 0.2301, 0.6088], ["N", 0.8708, 0.6362, 0.7994], ["O", 0.4548, 0.2406, 0.2779], ["Nb", 0.1158, 0.6068, 0.6945], ["O", 0.7877, 0.5044, 0.6698], ["Nb", 0.4105, 0.9164, 0.3224], ["O", 0.0314, 0.2417, 0.3462], ["N", 0.03, 0.0769, 0.4328], ["Nb", 0.9731, 0.8862, 0.6406], ["N", 0.1287, 0.854, 0.248], ["Nb", 0.0031, 0.7415, 0.4138], ["O", 0.6384, 0.2154, 0.6482], ["O", 0.3429, 0.4408, 0.5997], ["N", 0.9847, 0.7042, 0.341], ["O", 0.2616, 0.1542, 0.3468], ["O", 0.9084, 0.4083, 0.5021], ["Nb", 0.9026, 0.1201, 0.4568], ["Nb", 0.0897, 0.1505, 0.6893], ["N", 0.406, 0.0331, 0.3749], ["O", 0.7329, 0.6117, 0.5268], ["O", 0.5535, 0.5455, 0.451], ["O", 0.1656, 0.8632, 0.774], ["N", 0.2568, 0.7715, 0.3288], ["O", 0.5484, 0.935, 0.3704], ["N", 0.3831, 0.6654, 0.6405], ["Nb", 0.6636, 0.8528, 0.7063], ["O", 0.5798, 0.4802, 0.6171], ["O", 0.1287, 0.0735, 0.7559], ["N", 0.9377, 0.0391, 0.2315], ["O", 0.2041, 0.043, 0.4976], ["O", 0.3281, 0.5558, 0.4606], ["O", 0.776, 0.5414, 0.4254], ["Nb", 0.9129, 0.1018, 0.2919], ["Nb", 0.3622, 0.6064, 0.7088], ["Nb", 0.3078, 0.4742, 0.5313], ["O", 0.3043, 0.7382, 0.723], ["N", 0.0837, 0.2167, 0.6215], ["O", 0.4916, 0.813, 0.2848], ["O", 0.6709, 0.1563, 0.5359], ["O", 0.9505, 0.9659, 0.5694], ["Nb", 0.8071, 0.3431, 0.6505], ["Nb", 0.0019, 0.436, 0.566], ["O", 0.4932, 0.2915, 0.6941], ["Nb", 0.3822, 0.8567, 0.6655], ["Nb", 0.4616, 0.1545, 0.6396], ["N", 0.6163, 0.5986, 0.8411], ["O", 0.0913, 0.6214, 0.5511], ["Nb", 0.2294, 0.0118, 0.7375], ["Nb", 0.0439, 0.9746, 0.2558], ["O", 0.4184, 0.0044, 0.2618], ["O", 0.0602, 0.5486, 0.2711], ["Nb", 0.7341, 0.6557, 0.4591], ["O", 0.6582, 0.7715, 0.6363], ["Nb", 0.7115, 0.3111, 0.5131], ["Nb", 0.743, 0.5491, 0.5964], ["N", 0.5402, 0.3595, 0.3854], ["O", 0.6785, 0.7824, 0.4552], ["O", 0.8622, 0.2162, 0.822], ["O", 0.9387, 0.8027, 0.7033], ["O", 0.2276, 0.4745, 0.309], ["N", 0.5708, 0.3407, 0.5045], ["O", 0.4588, 0.6814, 0.3836], ["Nb", 0.4666, 0.356, 0.4593], ["N", 0.3881, 0.8444, 0.5852], ["O", 0.8446, 0.7586, 0.3922], ["O", 0.9358, 0.7876, 0.4781], ["H", 0.4523, 0.0939, 0.2548], ["H", 0.2953, 0.1659, 0.2514], ["H", 0.5258, 0.3155, 0.2641], ["H", 0.2174, 0.9085, 0.2335], ["H", 0.1708, 0.5668, 0.7997], ["H", 0.1213, 0.7195, 0.9074], ["H", 0.9026, 0.5864, 0.8957], ["H", 0.3131, 0.4609, 0.7972]]}, "definitions": "The barrier for holes is the channel's valence edge less the insulator's, and that for electrons is the insulator's conduction edge less the channel's. By our own rule, the glass's valence edge passes over one filled level for every 20 anions, which in oxides usually puts it 0.2 to 0.7 eV under the highest, and with nitrogen can put it further. Its conduction edge passes over up to as many empty levels that are spread over fewer than ten atoms.", "run_times": ["r²SCAN and HSE06 on the channel in our DFT code, 2 runs (3 to 12 atoms): 17 to 235 s each on 16 vCPUs (AMD EPYC, Intel Xeon).", "melt, quench and vibrations of the glass with PET-MAD, 6 runs (102 atoms): 967 to 1,585 s each on 4 vCPUs (AMD EPYC, Intel Xeon).", "r²SCAN relaxation of the glass in our DFT code, 6 runs (102 atoms): 136 to 446 s each on 16 vCPUs (AMD EPYC).", "levels of the glass in our DFT code, once with HSE06 and twice with dielectric-dependent PBE0, 6 runs (102 atoms): 248 to 392 s each on 16 vCPUs (AMD EPYC).", "melt and quench of the film with PET-MAD, 16 runs (151 atoms): 1,880 to 4,474 s each on 4 vCPUs (AMD EPYC).", "relaxation of the sheet on the film with PET-MAD and D3, 16 runs (187 atoms): 391 to 806 s each on 4 vCPUs (AMD EPYC).", "r²SCAN+rVV10 relaxation of the stack in our DFT code, 16 runs (187 atoms): 112 to 681 s each on 16 vCPUs (AMD EPYC, Intel Xeon)."]}